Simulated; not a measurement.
{"formula": "Cs3Pm2ErTe6", "space_group": "C2/m", "property": "relaxed structure and formation energy", "method": {"name": "r²SCAN+rVV10", "program": "our DFT code"}, "notes": ["A learned potential took the relaxation's first steps, and DFT finished it. No distortion of lower symmetry was looked for, except any that an order of spins or orbitals brings, so the crystal may be unstable against one.", "The values with spin–orbit coupling rest on a further run, with no atom moved. All the others leave it out. In our tests on six compounds, our DFT code and VASP differed by 0.01 eV per atom on average in the coupling's effect on the formation energy.", "The hull is built from a list of measured and predicted phases of these elements, in the same method. Most of those were relaxed by a learned potential and then loosely by DFT, which in a few left the potential's cell as it was.", "The density takes Pm's mass number as 145.", "A label such as Cs1 counts that element's sites, in the structure's order.", "The formation energy is relative to bcc Cs, double hcp Pm, hcp Er (taken without spin, though weak 5d moments would lower that metal by about 20 meV per atom in r²SCAN with 4f frozen) and trigonal Te.", "Our list of phases has no other structure of this formula, so none was compared.", "Pm and Er are calculated as trivalent, with their 4f electrons held in the core, so those moments and levels are left out. Their PAW files are pslibrary's, regenerated with an added f projector that was set by agreement with VASP.", "Holding 4f in the core leaves false steps in formation energy from one lanthanide to the next. The energy above the hull mostly cancels these steps. A frozen 4f shell overstates the lanthanides' contraction. In our r²SCAN tests against measured cells, insulators' volumes were typically 2% too large with Pr or Nd and 1 to 2% too small with Dy to Tm, against 0.5% too large with Y, La or Lu.", "Promethium has no stable isotope, so this crystal is radioactive.", "The gap in r²SCAN+rVV10 is typically 20 to 30% too narrow, by our tests.", "With spin–orbit coupling a gap in r²SCAN+rVV10 is usually too narrow, so it needn't be nearer the real one than the gap without.", "Its values with spin–orbit coupling are our DFT code's without it, plus the changes that VASP finds in r²SCAN, since our DFT code can't add it with our PAW files that hold 4f electrons in the core."], "values": {"formation_energy_eV_per_atom": -1.668, "energy_above_hull_meV_per_atom": 2, "band_gap_eV": 1.5, "gap_is_direct": false, "least_direct_gap_eV": 2.05, "density_g_per_cm3": 5.65, "volume_Å3_per_atom": 39.74, "magnetic_order_without_4f_moments": "none", "formation_energy_with_spin_orbit_eV_per_atom": -1.655, "band_gap_with_spin_orbit_eV": 1.21, "least_direct_gap_with_spin_orbit_eV": 1.92, "dimensions_of_bonding": 3, "is_polar": false, "nearest_neighbours_Å": {"Er–Te": 3.08, "Pm–Te": 3.16, "Cs–Te": 3.76}, "neighbours": {"Cs1": "6 Te (4 at 3.76 and 2 at 3.82 Å)", "Cs2": "6 Te (2 at 3.76, 2 at 3.78 and 2 at 3.80 Å)", "Pm": "6 Te (2 at 3.16 and 4 at 3.17 Å) [PmTe₆ octahedron, angles 85 to 93°]", "Er": "6 Te (4 at 3.08 and 2 at 3.09 Å) [ErTe₆ octahedron]", "Te1": "1 Er at 3.09 Å, 2 Pm at 3.17 Å and 3 Cs (2 at 3.78 and 1 at 3.82 Å)", "Te2": "1 Er at 3.08 Å, 2 Pm at 3.16 and 3.17 Å and 3 Cs (2 at 3.76 and 1 at 3.80 Å)"}, "lowest_mixture_of_other_formulas": [{"formula": "CsPmTe2", "space_group": "R-3m", "share_of_atoms": 0.667, "formation_energy_eV_per_atom": -1.684, "structure_is_by_analogy": true}, {"formula": "CsErTe2", "space_group": "R-3m", "share_of_atoms": 0.333, "formation_energy_eV_per_atom": -1.641, "structure_is_by_analogy": true}], "energy_above_that_mixture_meV_per_atom": 2}, "structure": {"cell": {"a": 7.881, "b": 13.651, "c": 9.248, "beta": 106.51}, "sites": [["Cs", "2a", 0, 0, 0], ["Cs", "4g", 0, 0.3301, 0], ["Pm", "4h", 0, 0.1663, 0.5], ["Er", "2d", 0, 0.5, 0.5], ["Te", "4i", 0.2399, 0, 0.6948], ["Te", "8j", 0.2269, 0.3374, 0.6933]], "relaxed_in": "r²SCAN+rVV10", "before_relaxation": {"source": "a calculated one from the Alexandria database", "space_group": "C2/m", "cell": {"a": 7.985, "b": 13.829, "c": 9.321, "beta": 106.6}, "sites": [["Cs", "2a", 0, 0, 0], ["Cs", "4g", 0, 0.331, 0], ["Pm", "4h", 0, 0.1664, 0.5], ["Er", "2d", 0, 0.5, 0.5], ["Te", "4i", 0.2385, 0, 0.6924], ["Te", "8j", 0.2266, 0.3371, 0.6915]]}}, "notes_on_the_results": {"notes": ["Through its 6 Te, Pm shares edges with 3 Pm and 3 Er. Through its 6 Te, Er shares edges with 6 Pm. That count leaves out Cs.", "No moments survive from a start with parallel spins.", "The band gap is indirect, from Γ to the zone-boundary point k = (0, 1, 0). The least direct gap lies at a point near k = (0.51, 0.32, −0.45). Here k is in the reciprocal axes of the conventional cell.", "In VASP's r²SCAN, the gap with spin–orbit coupling is 1.25 eV, against 1.55 eV without it. Its band edges weren't searched for again with spin–orbit coupling, so its gap with that may be too wide."], "on_the_method": {"known_error": "On compounds with a large volume per atom in our tests, it missed measured formation enthalpies by 0.06 eV per atom and volumes by 1.7% on average. Its competing phases and elements may have used any of our builds. Put on one zero, their energies agreed within 0.13 meV per atom in nine of ten, but about one magnetic run in fifty ended in another state."}}, "run_times": {"relaxation_and_ground_state": ["The learned potential PET-OMat, first guess at the structure, which DFT may not use (12 atoms): 7 s on 4 vCPUs (AMD EPYC).", "Our DFT code, r²SCAN+rVV10 single point (12 atoms, 3×3×3 k-mesh, spin-polarised): 24 s on 4 vCPUs (Intel Xeon).", "Our DFT code, r²SCAN+rVV10 relaxation, 2 runs (12 atoms): 15 s (3×3×3 k-mesh, 6 steps) and 31 s (100 k-points, 2 steps) on 16 vCPUs (Intel Xeon).", "Our DFT code, r²SCAN+rVV10 single point with band energies, 3 runs (12 atoms, 3×3×3 k-mesh): from 13 s (bands at 56 k-points) to 18 s (bands at 65 k-points) on 16 vCPUs (Intel Xeon), summing to 48 s."]}}